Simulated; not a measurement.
{"formula": "TlAs4O6I", "space_group": "P6/mmm", "property": "relaxed structure and formation energy", "method": {"name": "r²SCAN+rVV10", "program": "our DFT code", "known_error": "On layered crystals in our tests, it missed measured formation enthalpies by 0.08 eV per atom and volumes by 1.9% on average. Its competing phases and elements may have used any of our builds. Put on one zero, their energies agreed within 0.13 meV per atom in nine of ten, but about one magnetic run in fifty ended in another state."}, "notes": ["A learned potential took the relaxation's first steps, and DFT finished it. No distortion of lower symmetry was looked for, except any that an order of spins or orbitals brings, so the crystal may be unstable against one.", "The values with spin–orbit coupling rest on a further run, with no atom moved. All the others leave it out. In our tests on six compounds, our DFT code and VASP differed by 0.01 eV per atom on average in the coupling's effect on the formation energy.", "The hull is built from a list of measured and predicted phases of these elements, in the same method. Most of those were relaxed by a learned potential and then loosely by DFT, which in a few left the potential's cell as it was.", "Without spin–orbit coupling, which lowers free atoms of Tl, Pb, Bi and Po, the cohesive energy is too high.", "Our list of phases has no other structure of this formula, so none was compared.", "The gap in r²SCAN+rVV10 is typically 20 to 30% too narrow, by our tests.", "With spin–orbit coupling a gap in r²SCAN+rVV10 is usually too narrow, so it needn't be nearer the real one than the gap without."], "values": {"formation_energy_eV_per_atom": -1.207, "energy_above_hull_meV_per_atom": 0, "cohesive_energy_eV_per_atom": 3.97, "band_gap_eV": 3.04, "gap_is_direct": false, "least_direct_gap_eV": 3.64, "density_g_per_cm3": 5.46, "volume_Å3_per_atom": 18.43, "magnetic_order": "none", "formation_energy_with_spin_orbit_eV_per_atom": -1.186, "band_gap_with_spin_orbit_eV": 2.93, "least_direct_gap_with_spin_orbit_eV": 3.55, "dimensions_of_bonding": 2, "is_polar": false, "nearest_neighbours_Å": {"As–O": 1.81, "Tl–O": 3.12, "As–I": 3.62}, "neighbours": {"Tl": "12 O at 3.12 Å", "As": "3 O at 1.81 Å [AsO₃ trigonal pyramid]", "O": "2 As at 1.81 Å (115° apart) and 2 Tl at 3.12 Å", "I": "12 As at 3.62 Å"}, "lowest_mixture_of_other_formulas": [{"formula": "As2O3", "space_group": "P2_1/c", "share_of_atoms": 0.833, "formation_energy_eV_per_atom": -1.299, "structure_is_from": "the Materials Project"}, {"formula": "TlI", "space_group": "Cmcm", "share_of_atoms": 0.167, "formation_energy_eV_per_atom": -0.724, "structure_is_from": "the Materials Project"}], "energy_above_that_mixture_meV_per_atom": -3}, "structure": {"cell": {"a": 5.292, "c": 9.117}, "sites": [["Tl", "1a", 0, 0, 0], ["As", "4h", "1/3", "2/3", 0.2873], ["O", "6i", 0.5, 0, 0.1808], ["I", "1b", 0, 0, 0.5]], "relaxed_in": "r²SCAN+rVV10", "before_relaxation": {"source": "a calculated one, made by putting other elements into a structure from the Materials Project or the Crystallography Open Database and relaxing it with the learned potential PET-OMat", "space_group": "P6/mmm", "cell": {"a": 5.378, "c": 9.78}, "sites": [["Tl", "1a", 0, 0, 0], ["As", "4h", "1/3", "2/3", 0.2921], ["O", "6i", 0.5, 0, 0.1904], ["I", "1b", 0, 0, 0.5]]}}, "notes_on_the_results": {"notes": ["Through its 12 O, Tl shares edges with 6 Tl and 12 As. Through its 3 O, As shares edges with 3 Tl, and corners with 3 As (As–O–As 115°). That count leaves out I.", "The strongest bonds, judged by their lengths, form layers and single I atoms, and the shortest contact between those is As–I at 3.62 Å.", "The formation energy is relative to hcp Tl, grey As, O₂ molecules and solid I₂.", "No moments survive from a start with parallel spins.", "The band gap is indirect, from L to A. The least direct gap lies at Γ."]}, "run_times": {"relaxation_and_ground_state": ["Our DFT code, r²SCAN+rVV10 single point, 2 runs (12 atoms): 9 s (48 k-points) and 22 s (75 k-points, spin-polarised) on 4 vCPUs (Intel Xeon).", "Our DFT code, r²SCAN+rVV10 relaxation (12 atoms, 75 k-points, 8 steps): 39 s on 4 vCPUs (Intel Xeon).", "Our DFT code, r²SCAN+rVV10 relaxation (12 atoms, 196 k-points, 2 steps): 6 s on 16 vCPUs (Intel Xeon).", "Our DFT code, r²SCAN+rVV10 single point with band energies, 3 runs (12 atoms, 75 k-points): from 11 s (bands at 9 k-points) to 30 s (bands at 49 k-points) on 4 vCPUs (Intel Xeon), summing to 53 s.", "Our DFT code, r²SCAN+rVV10+SOC single point with band energies, 2 runs (12 atoms, 48 k-points): 8 s (bands at 9 k-points) and 9 s (with a search for the band edges over many further k-points) on 16 vCPUs (Intel Xeon).", "Together these used 14 vCPU-minutes."]}}